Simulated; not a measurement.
{"step": "W(C2H4)Br4* → WBr4* + C2H4*", "face": "W(110)", "about": "Part of a network of reactions for the thermal atomic layer deposition of W on itself. The slab was cut from the crystal at rev-vdW-DF2's lattice (a = 3.172 Å), and is 6.7 Å thick, with its lowest 50% of atoms held. In rev-vdW-DF2's tests of this slab with Cl, CO and an adatom, a finer k-mesh than the energies' moved an energy of adsorption by up to 0.04 eV (2.1%), a wider cell (where the site was the same) by 0.010 eV (0.5%), and more held layers by 0.02 eV (0.8%), where the percentages are of those energies' mean size.", "method": "Plane-wave PAW DFT in our DFT code. rev-vdW-DF2 made the structures and vibrations, from starts that learned potentials proposed, and r²SCAN+rVV10, optB88-vdW and RPBE are single points on those structures. optB88-vdW is close kin to rev-vdW-DF2, so their agreement shows little, and RPBE has no dispersion, so it binds large fragments too weakly. A star marks what is adsorbed. Each fragment is alone in its cell on a clean face, where a film that grows is crowded and rough. Energies are electronic, with no zero-point energy unless they say so. The slab is W64, with its lowest 32 atoms held, in a cell of 1.14 nm² by 25 Å, with a dipole correction. Its k-mesh is 3×3 for structures and 3×3 for energies, which are extrapolated from a Gaussian smearing of 0.2 eV. Each energy had a search for lower electronic states. rev-vdW-DF2's also tested for a magnet, and the other methods have spin only where it found one. Wavenumbers are with the slab held still, so by the reduced mass the stretch of a bond to one of its atoms is too low, by up to about half where that atom is much the lighter. Reactants and products are each at their lowest found, and apart, from runs that aren't among those timed here. Atoms count as bonded within 1.22 times the sum of their covalent radii plus 0.1 Å, and hollows of different stacking aren't told apart.", "search": "The learned potential PET-MAD began 32 scans, and refined the lowest, which it also tried at 24 other places. Another learned potential climbed from 32 copies of the lowest tops. DFT tried 1 of the lowest paths, and a lower one may exist. Moves between sites and conformers are taken to be faster than the step. One calculator jumped between all these structures, which is the likely cause of any warning on its trajectory's energy.", "known_errors": ["Against 15 barriers of small molecules on Ru, Rh, Ir and NiAl, derived from measurements (three are those of functionals that match molecular beams, one of them RPBE), the mean absolute error was 0.41 eV (46% of the mean size) in rev-vdW-DF2, 0.50 (55%) in r²SCAN+rVV10, 0.35 (39%) in optB88-vdW and 0.16 (18%) in RPBE. On average rev-vdW-DF2 put the 7 from the gas 0.56 eV (77%) too low, the 5 splittings on the surface 0.29 eV (31%) too low and the 3 recombinations 0.28 eV (22%) too high. In rev-vdW-DF2, 29 differences between them of over 0.2 eV (0.87 on average) were 58% off, and 86% had the right sign. So rev-vdW-DF2 missed our pass mark (0.2 eV and 25%, with differences under 50% off and 85% right in sign). RPBE met it. Trends between faces are barely tested. No measured case had a halogen, a precursor or a large ligand, or was on Mo or a silicide.", "In all 26 whole reactions that were checked against tabulated enthalpies (of metal halides, carbonyls and RuO₄), all four methods put the way from the gaseous precursor to the film too far uphill, by a mean 1.6 to 1.9 eV a molecule (47% to 57% of the mean size). Their spread doesn't show this error, and how it's shared among the steps is unknown.", "A random 162 steps were searched again on PET-MAD alone, about three times as hard and from another seed. In rev-vdW-DF2 its top was over 0.1 eV lower (about 14% of a typical barrier) in 24, and that much higher in 11. Only 10 of the lower ones were converged saddles that lead to the products, and those were at most 0.5 eV lower.", "As a test of the program alone, VASP made r²SCAN+rVV10 single points on the same structures for 1099 steps of smaller fragments without spin. Its barriers differed from our DFT code's by a mean 0.004 eV (0.6% of their mean size), and by at most 0.03."], "outcome": "On the lowest proposed path DFT couldn't converge this step's saddle, so the barrier is only an estimate, which may be too high or too low. The top is no stationary point: DFT relaxed it with its reacting coordinates held where PET-MAD's path was highest, and with springs on any other bond within the adsorbate that was about to part. ", "in_rev-vdW-DF2": {"apart": {"WBr4*": "W to 4 W; Br to 1 W (×2); Br to 3 W (×2)", "C2H4*": "C to 3 W; H to 1 W (×2); C to 2 W"}, "at_the_top": {"bonds_to_the_slab_Å": {"W1–W(s)": [2.56, 2.57, 3.23, 3.4], "Br2–W(s)": [2.72, 2.79, 2.89], "Br4–W(s)": [2.62], "Br5–W(s)": [2.68, 2.82, 2.84], "C6–W(s)": [2.21], "C9–W(s)": [2.31, 2.35, 2.39], "H10–W(s)": [2.1], "H11–W(s)": [2.14]}, "own_bonds_Å": {"W1–Br2": 2.74, "W1–Br3": 2.57, "W1–Br4": 2.58, "W1–Br5": 2.75, "C6–C9": 1.5, "C9–H10": 1.15, "C9–H11": 1.14}, "bader_charge_e": -1.8, "bader_charges_e": {"W1": 0.84, "Br2": -0.46, "Br3": -0.54, "Br4": -0.45, "Br5": -0.45, "C6": -0.32, "C9": -0.5}, "work_function_eV": {"clean": 5.02, "with_it": 5.05}, "d_band_centre_of_the_bonded_atoms_when_clean_eV": 0.0, "largest_move_of_a_slab_atom_Å": 0.16, "wavenumbers_cm-1": "56i 35 46 56 66 75 89 95 114 127 139 145 148 158 181 206 226 317 391 427 553 661 887 945 1038 1097 1149 1247 1358 2412 2521 2955 3024", "structure_Å": "W1 0.00 0.00 2.15; Br2 1.65 -2.18 2.25; Br3 -0.45 -0.22 4.67; Br4 2.08 1.40 2.73; Br5 -1.78 2.10 2.23; C6 -2.54 -1.73 2.32; H7 -3.44 -1.29 2.76; H8 -1.72 -1.72 3.06; C9 -2.71 -3.09 1.70; H10 -3.70 -3.58 2.04; H11 -1.89 -3.79 2.06; W(s) -2.39 -1.35 0.15; W(s) -0.55 1.26 -0.01; W(s) 0.32 -1.39 0.01; W(s) 2.17 1.25 0.12; W(s) 1.29 -3.99 0.03; W(s) 3.13 -1.39 0.02; W(s) -3.35 1.27 0.04; W(s) -1.49 3.87 0.03; W(s) -4.22 -3.89 0.03; W(s) -1.44 -3.98 -0.02"}}, "notes": ["W(C2H4)Br4* has no energy, as it relaxed to W(C2H4)Br* + 3 Br*."], "run_times": ["a search for a fragment's poses with the learned potential PET-MAD (75 atoms): 561 s on 16 vCPUs (Intel Xeon).", "a search for a step's saddles with the learned potential PET-MAD (75 atoms): 2,549 s on 16 vCPUs (Intel Xeon).", "rev-vdW-DF2 search for a saddle and its ends in our DFT code, with the learned potential PET-MAD choosing the steps (75 atoms): 3,796 s on 16 vCPUs (AMD EPYC).", "rev-vdW-DF2 relaxation of a slab in our DFT code (64 atoms): 78 s on 16 vCPUs (Intel Xeon).", "rev-vdW-DF2 single point on a slab in our DFT code, with a search for lower electronic states, 3 runs (64 to 75 atoms): 122 to 1,030 s each on 16 vCPUs (AMD EPYC, Intel Xeon).", "r²SCAN+rVV10 single point on a slab in our DFT code, with a search for lower electronic states, 2 runs (64 to 75 atoms): 151 to 248 s each on 16 vCPUs (AMD EPYC).", "optB88-vdW single point on a slab in our DFT code, with a search for lower electronic states, 2 runs (64 to 75 atoms): 45 to 142 s each on 16 vCPUs (AMD EPYC, Intel Xeon).", "RPBE single point on a slab in our DFT code, with a search for lower electronic states, 2 runs (64 to 75 atoms): 29 to 103 s each on 16 vCPUs (AMD EPYC, Intel Xeon).", "searches for saddles and their ends with a learned potential, and not DFT (75 atoms): 36 s on one shared H100.", "rev-vdW-DF2 force constants of an adsorbate by finite differences in our DFT code, 2 runs (75 atoms): 962 to 2,043 s each on 16 vCPUs (AMD EPYC, Intel Xeon)."]}